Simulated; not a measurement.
{"formula": "C18H8Ag3N3O3", "space_group": "C2/c", "property": "orbital make-up of the electronic states", "method": {"name": "r²SCAN+rVV10, with Löwdin's projections of the states", "program": "our DFT code", "known_error": "In our tests on 61 crystals, our DFT code and VASP agreed within 0.05 eV on a centre and 1 point on a share nine times in ten, but another choice of orbitals often changes a share by 10 to 60% of itself, and typically moves a centre by 0.1 eV, or by 0.3 for an early metal's d and 0.7 for a metal's p."}, "notes": ["Our DFT code projects the states on free atoms' orbitals, made orthogonal by Löwdin's method, and our own script averages over energy, so counts and shares are approximate.", "A shell's centre is the mean energy of the middle 80% of its filled states, over all its element's atoms, and its marks are the means around their 10% and 90% points. Its count includes its share of the bonds, so a formally empty shell has one too.", "Energies are from the valence-band top, and states are counted down to −12 eV. A shell may have gaps between its marks, so its centre is a mean and needn't be a level. Weight in a distant band can pull a mark far out, and the centre too.", "The shares of the highest filled and the lowest empty state are means over any states that are degenerate with them. Those within 0.3 eV can differ, since a flatter band nearby can outweigh that state.", "The rest of the states lies in shells that aren't named, such as most elements' outer s, or in no orbital, as between the atoms. Most metals' empty p shells aren't projected on, so their neighbours' counts and shares take in part of that weight.", "The remaining notes are on the crystal's structure and ground state.", "r²SCAN+rVV10 puts Cu's and Ag's filled d levels too high, so such a compound's gap is typically 0.6 to 1.1 eV too narrow, and can close."], "caution": "Some of these results are doubtful; see the notes after them.", "values": {"filled_shells": {"Ag 4d": {"electrons_per_atom": 9.8, "centre_eV": -2.65, "lower_mark_eV": -4.6, "upper_mark_eV": -1.0}, "C 2p": {"electrons_per_atom": 2.8, "centre_eV": -5.0, "lower_mark_eV": -10.1, "upper_mark_eV": -1.3}, "O 2p": {"electrons_per_atom": 4.5, "centre_eV": -3.63, "lower_mark_eV": -8.7, "upper_mark_eV": -0.8}, "N 2p": {"electrons_per_atom": 3.0, "centre_eV": -5.0, "lower_mark_eV": -8.3, "upper_mark_eV": -2.4}, "H 1s": {"electrons_per_atom": 0.7, "centre_eV": -6.2, "lower_mark_eV": -10.5, "upper_mark_eV": -3.7}}, "shares_within_0.3_eV_of_the_valence_band_top_percent": {"C 2p": 49, "Ag 4d": 27, "O 2p": 19, "N 2p": 2, "the rest": 4}, "shares_within_0.3_eV_of_the_conduction_band_bottom_percent": {"C 2p": 78, "N 2p": 11, "Ag 4d": 2, "O 2p": 1, "the rest": 9}, "shares_of_the_highest_filled_state_percent": {"C 2p": 69, "Ag 4d": 21, "O 2p": 6, "N 2p": 2, "the rest": 2}, "shares_of_the_lowest_empty_state_percent": {"C 2p": 77, "N 2p": 12, "Ag 4d": 2, "O 2p": 1, "the rest": 8}}, "structure": {"cell": {"a": 19.241, "b": 13.38, "c": 6.727, "beta": 101.43}, "sites": [["Ag", "4e", 0, 0.0931, 0.25], ["Ag", "8f", 0.0934, 0.0633, 0.978], ["C", "8f", 0.1095, 0.0865, 0.3218], ["C", "8f", 0.108, 0.3569, 0.3866], ["C", "8f", 0.1306, 0.3898, 0.5851], ["C", "8f", 0.1566, 0.3398, 0.2632], ["C", "8f", 0.1741, 0.0961, 0.3825], ["C", "8f", 0.2022, 0.4057, 0.6628], ["C", "8f", 0.2209, 0.1598, 0.7832], ["C", "8f", 0.2285, 0.3557, 0.3404], ["C", "8f", 0.2473, 0.1109, 0.4573], ["O", "4e", 0, 0.8566, 0.25], ["O", "8f", 0.0271, 0.2843, 0.908], ["N", "4e", 0, 0.7598, 0.25], ["N", "8f", 0.1787, 0.1704, 0.8826], ["H", "8f", 0.0523, 0.3426, 0.329], ["H", "8f", 0.0922, 0.4014, 0.681], ["H", "8f", 0.1393, 0.3128, 0.1096], ["H", "8f", 0.22, 0.4299, 0.8181]], "relaxed_in": "r²SCAN+rVV10", "starting_structure": "a measured one from the Crystallography Open Database"}, "ground_state": {"method": "r²SCAN+rVV10", "program": "our DFT code", "energy_above_hull_meV_per_atom": 529, "magnetic_order": "none"}, "notes_on_the_results": {"notes": ["What a shell has below the lowest energy that is counted, as in the 2s bands of N, O and F, is left out, so its count can be short. That limit may run through a band here, so the marks and centres of C 2p and H 1s may depend on it."]}, "run_times": {"this_property": ["Our DFT code, r²SCAN+rVV10 single point with density of states (70 atoms, 36 k-points, 225-point k-mesh for the density of states): 3.0 min on 16 vCPUs (AMD EPYC)."]}}